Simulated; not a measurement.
{"formula": "CdSiAsP", "space_group": "I2_12_12_1", "property": "point defect", "of": {"defect": "Nb on Si's site"}, "method": {"name": "HSE06 supercell at one k-point, with the atoms held where r²SCAN left them after a search in PBEsol, and corrected for its size", "program": "VASP 6.6.1, with our DFT code for the band gap and the permittivities, and pydefect 0.10.1 for the correction", "known_error": "Twenty donors' levels were 0.13 eV from measured ones on average, but the eight deeper than 0.1 eV were 0.3 off and the worst 1.2."}, "notes": ["Charges from +1 to −3 were calculated, in a supercell of 48 atoms whose images lie 10.7 Å apart. There, at one mean-value k-point, away from Γ, VASP relaxed 18 defect structures with PBEsol, and then, with r²SCAN, the best at each charge that the defect held. A relaxation stops, often at its first step in the second functional, once it is predicted to gain under 4 meV more in the first or 8 meV in the second, and that gain is counted. One that runs out of steps may have up to 50 meV left. The size correction (after Kumagai and Oba) uses a static permittivity of 12.6 to 13.2 by axis.", "Where Nb has a partly filled d or f shell, its levels are less sure, since its structures and spins are r²SCAN's, and a hybrid too can misplace such a shell.", "Each charge's spin was chosen in PBEsol, at a k-point that splits degenerate levels, so a higher one may be the true one. Only the nearest neighbours are listed, so longer bonds may be left out.", "The remaining notes are on the crystal's structure and ground state.", "The gap in r²SCAN is typically 20 to 30% too narrow, by our tests."], "values": {"host_band_gap_eV": 1.85, "stable_charges": [1, 0, -1], "transition_levels": [{"charges": "+1/0", "above_valence_band_eV": 0.6, "below_conduction_band_eV": 1.24}, {"charges": "0/-1", "above_valence_band_eV": 1.44, "below_conduction_band_eV": 0.41}]}, "structure": {"cell": {"a": 5.766, "b": 5.846, "c": 10.705}, "sites": [["Cd", "4c", 0, 0.25, 0.1173], ["Si", "4c", 0, 0.25, 0.6208], ["As", "4a", 0.2884, 0, 0.25], ["P", "4b", 0.25, 0.5485, 0]], "relaxed_in": "r²SCAN", "starting_structure": "a calculated one, made by putting other elements into a structure from the Materials Project or the Crystallography Open Database and relaxing it with the learned potential PET-OMat"}, "ground_state": {"method": "r²SCAN", "program": "our DFT code", "energy_above_hull_meV_per_atom": 6, "magnetic_order": "none"}, "notes_on_the_results": {"notes": ["VASP then ran HSE06 on three of the defect's structures and on the perfect cell, with the atoms held. Those are the states that were stable in r²SCAN or might become so, and the hybrid hasn't tested any other charge. The valence-band top is the perfect cell's highest level, moved by r²SCAN's step from its k-point to the true top, and the gap of 1.8 eV is HSE06's by our DFT code.", "As the Fermi level rises through the gap, the defect's charge goes from +1 to 0, then −1. (+1/0) lies 0.60 eV above the valence-band top and 1.24 eV below the conduction-band bottom. (0/−1) lies 1.44 eV above the valence-band top and 0.41 eV below the conduction-band bottom.", "Counting from the valence-band top, the study from r²SCAN's energies, in the same gap, has (+1/0) at 0.72 eV; (0/−1) at 1.48 eV.", "At a charge of +1, it has 2 P at 2.40 Å and 2 As at 2.47 Å, where Si had 2 P at 2.27 Å and 2 As at 2.35 Å. At a charge of 0, with one unpaired electron and 83% of the atoms' spin on one Nb, it has 2 P at 2.41 Å and 2 As at 2.49 Å, where Si had 2 P at 2.27 Å and 2 As at 2.35 Å. At a charge of −1, with two unpaired electrons and 84% of the atoms' spin on one Nb, it has 2 P at 2.43 Å and 2 As at 2.51 Å, where Si had 2 P at 2.27 Å and 2 As at 2.35 Å."]}, "run_times": {"this_property": ["Our DFT code, r²SCAN single point (8 atoms, 72 k-points): 8 s on 4 vCPUs (AMD EPYC).", "Our DFT code, HSE06 single point with band energies (8 atoms, 75 k-points, bands at 5 k-points): 75 s on 16 vCPUs (AMD EPYC).", "Our DFT code, r²SCAN single point with band energies (8 atoms, 5×5×5 k-mesh, bands at 4 k-points): 13 s on 4 vCPUs (AMD EPYC).", "Our DFT code, r²SCAN DFPT Γ-point phonons, permittivity and Born charges with their ground state (8 atoms, 128 k-points, further k-points of its own for the field's response): 43 s on 16 vCPUs (AMD EPYC).", "pydefect, finite-size charge corrections, 22 runs: 1 to 3 s each on 4 vCPUs, summing to 44 s.", "Its runs, timed or not, include those on the perfect crystal, and the semilocal search for the defect's structures."]}}